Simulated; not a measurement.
{"formula": "Mn2RhPd", "space_group": "Cmmm", "property": "Bader charges", "method": {"name": "r²SCAN, with Bader's analysis of the density", "program": "our DFT code", "known_error": "In our tests on over 100 crystals, our DFT code's and VASP's mean charges of an element differed by 0.01 e in the median, and by about 0.3 e at most, in perchlorates, where our DFT code's match a calculation with all the electrons."}, "notes": ["A Bader charge is not an oxidation state: in a salt it's usually smaller, and in an alloy it also counts how the atoms share the space.", "Our own script averages the atoms' charges, and gives any maximum of the density on a bond between two like atoms of a non-metal or metalloid to those atoms.", "Electrons between the atoms, as in an electride, count as an atom's unless the density has a maximum there.", "The remaining notes are on the crystal's structure and ground state.", "r²SCAN can give a metal moments that are too large, or that the real one lacks, and can choose the wrong order.", "r²SCAN's large moments on Mn made several metals' volumes over 5% too large in our tests."], "values": {"mean_charges_e": {"Mn": 0.77, "Rh": -0.82, "Pd": -0.73}, "mean_basin_volumes_Å3": {"Mn": 11.1, "Rh": 17.8, "Pd": 17.2}}, "structure": {"cell": {"a": 5.665, "b": 7.169, "c": 2.816}, "sites": [["Mn", "4e", 0.25, 0.25, 0], ["Rh", "2c", 0.5, 0, 0.5], ["Pd", "2d", 0, 0, 0.5]], "relaxed_in": "r²SCAN", "starting_structure": "a calculated one from the Alexandria database"}, "ground_state": {"method": "r²SCAN", "program": "our DFT code", "energy_above_hull_meV_per_atom": 15, "magnetic_order": "antiferromagnetic"}, "notes_on_the_results": {"notes": ["The remaining notes are on the crystal's structure and ground state.", "The crystal's relaxation began in space group P4/mmm with 4 atoms in the primitive cell, and didn't keep that symmetry."]}, "run_times": {"this_property": ["Our DFT code, r²SCAN single point with Bader charges (8 atoms, 9×9×9 k-mesh, spin-polarised): 37 s on 16 vCPUs (Intel Xeon)."]}}